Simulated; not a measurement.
{"formula": "KV2SbO8", "space_group": "C2/m", "property": "Mössbauer parameters", "of": {"nucleus": "121Sb"}, "method": {"name": "r²SCAN", "program": "dft", "known_error": "In our tests its isomer shifts missed 16 measured ones by 0.5 mm/s on average, and its quadrupole couplings missed 83 measured ones of various elements, three of them Sb's, by 10% in the median."}, "notes": ["The parameters are for atoms at rest. Velocities are for the γ ray of 37.13 keV. The coupling is eQVzz, for the ground level's tabulated quadrupole moment Q of −543 mb (Stone, IAEA, INDC(NDS)-0833, 2021).", "The isomer shift is against InSb, from the density at the nucleus by a straight line that is fitted to the measured shifts of 16 sites. In our tests that line put InSb itself at +0.47 mm/s, and not at zero. How well it ranks similar crystals hasn't been tested.", "Spin–orbit coupling is left out, which can move the gradients at and beside Sb. In our tests it moved some heavy elements' by next to nothing, and Bi's in Bi₂Se₃ by over half.", "The remaining notes are on the crystal's structure and ground state.", "In a chromate or an alkali metal's vanadate, the gap in r²SCAN can be too wide, as four were by 15 to 23% in our tests."], "structure": {"cell": {"a": 8.741, "b": 5.643, "c": 7.747, "beta": 93.69}, "sites": [["K", "2a", 0, 0, 0], ["V", "4i", 0.3715, 0, 0.7047], ["Sb", "2c", 0, 0, 0.5], ["O", "4i", 0.224, 0, 0.5466], ["O", "4i", 0.3117, 0, 0.8965], ["O", "8j", 0.0181, 0.2412, 0.3185]], "relaxed_in": "r²SCAN", "starting_structure": "a calculated one from the Alexandria database"}, "values": {"sites": {"Sb": {"isomer_shift_mm_per_s": 8.89, "quadrupole_coupling_mm_per_s": 0.8, "Vzz_1e21_V_per_m2": -1.82, "asymmetry": 0.7, "Vzz_axis": "along b"}}}, "ground_state": {"method": "r²SCAN", "program": "dft", "energy_above_hull_meV_per_atom": 0, "magnetic_order": "none"}, "notes_on_the_results": {"notes": ["By Löwdin's projections, Sb's valence shell holds 0.94 s and 1.72 p electrons, of which the p orbital along the axis of Vzz holds 0.58 electrons, and the two across it 0.57 each on average. These counts move charge from anions to cations, so they compare only between sites with like neighbours, and to about 0.03 electron. In our tests an imbalance of under 0.2 electron followed the gradient poorly. In a few test crystals an s electron was worth about −19 mm/s of shift, and a p electron +1."]}, "run_times": {"this_property": ["r²SCAN single point with electric field gradients (12 atoms, 196 k-points): 27 s on 4 vCPUs (Intel Xeon).", "r²SCAN single point (12 atoms, 196 k-points): 35 s on 4 vCPUs (Intel Xeon).", "Together these used 4.1 vCPU-minutes."]}}